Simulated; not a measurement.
{"formula": "LaYMg", "space_group": "C2/m", "property": "magnetic ground state among collinear orders", "method": {"name": "r²SCAN", "program": "dft", "known_error": "On metals with no moment on V to Ni or in an f shell in our tests, it told rightly whether a magnet has a net moment or is an antiferromagnet in 4 of 7, gave moments to 7 of 18 that have no magnetic order, and made weak magnets' moments several times too large. Its competing phases and elements may have used any of our builds. Put on one zero, their energies agreed within 0.13 meV per atom in nine of ten, but about one magnetic run in fifty ended in another state."}, "notes": ["The moments are spins alone, and a site's is that within a sphere whose radius is about 0.4 of its atom's shortest bond.", "The polarisation is averaged over about 0.1 eV.", "r²SCAN can give a metal moments that are too large, or that the real one lacks, and can choose the wrong order."], "caution": "Some of these results are doubtful; see the notes after them.", "values": {"magnetic_order": "ferromagnetic", "kind_of_order_is_decided_in_this_method": true, "net_moment_μB_per_formula_unit": 0.38, "magnetisation_T": 0.047, "site_moments_μB": {"Y": 0.18}, "spin_polarisation_at_fermi_level_percent": 0, "list_of_orders": [{"order": "parallel spins", "energy_meV_per_magnetic_atom": 0}, {"order": "spins opposed in none of the Y–Y pairs at 3.62 Å, all at 5.27 Å and all at 6.45 Å (0.3 μB on Y)", "energy_meV_per_magnetic_atom": 11.8}, {"order": "spins opposed in none of the Y–Y pairs at 3.62 Å, none at 5.27 Å and 2/3 at 6.45 Å", "energy_meV_per_magnetic_atom": 12.3}, {"order": "spins opposed in all of the Y–Y pairs at 3.62 Å, none at 5.27 Å and 2/3 at 6.45 Å", "energy_meV_per_magnetic_atom": 22}]}, "structure": {"cell": {"a": 12.355, "b": 3.701, "c": 8.877, "beta": 110.77}, "sites": [["La", "4i", 0.1549, 0, 0.086], ["Y", "4i", 0.4885, 0, 0.291], ["Mg", "4i", 0.1869, 0, 0.574]], "relaxed_in": "r²SCAN", "starting_structure": "a calculated one from the Alexandria database"}, "ground_state": {"method": "r²SCAN", "program": "dft", "energy_above_hull_meV_per_atom": 58}, "notes_on_the_results": {"notes": ["By their coarse meshes of k-points, the list's energies can be several meV off.", "This is the lowest state found from 13 collinear starts. The list's distances and energies, per Y, are from rougher runs with fewer k-points, on the structure relaxed from parallel spins. With the two compared states relaxed and with the full k-points, the best other state lies 10.1 meV per Y higher. The list leaves out further states, from +25 up."]}}